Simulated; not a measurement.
{"formula": "GeV4Se4S4", "space_group": "F-43m", "property": "magnetic ground state among collinear orders", "method": {"name": "r²SCAN", "program": "dft", "known_error": "On insulators without a U in our tests, it told rightly whether a magnet has a net moment or is an antiferromagnet in 124 of 135, missed measured ordered moments by 0.4 μB on average, and gave an order to 9 of 22 that really have none. Its competing phases and elements may have used one too. Put on one zero, their energies agreed within 0.13 meV per atom in nine of ten, but about one magnetic run in fifty ended in another state."}, "notes": ["The moments are spins alone, and a site's is that within a sphere whose radius is about 0.4 of its atom's shortest bond."], "caution": "Some of these results are doubtful; see the notes after them.", "structure": {"cell": {"a": 10.149}, "sites": [["Ge", "4a", 0, 0, 0], ["V", "16e", 0.3968, 0.3968, 0.3968], ["Se", "16e", 0.1358, 0.1358, 0.1358], ["S", "16e", 0.6225, 0.6225, 0.6225]], "relaxed_in": "r²SCAN", "starting_structure": "a calculated one from the Open Quantum Materials Database"}, "values": {"magnetic_order": "antiferromagnetic", "kind_of_order_is_decided_in_this_method": false, "net_moment_μB_per_formula_unit": 0.0, "site_moments_μB": {"V": [1.37, -1.37], "Se": [0.04, -0.04], "S": [0.05, -0.05]}, "list_of_orders": [{"order": "the ground state's order (spins opposed in 2/3 of the V–V pairs at 2.82 Å, none at 4.28 Å and 2/3 at 6.19 Å)", "energy_meV_per_magnetic_atom": -21}, {"order": "spins opposed in 2/3 of the V–V pairs at 2.82 Å, 2/3 at 4.28 Å and 1/3 at 6.19 Å", "energy_meV_per_magnetic_atom": -18.5}, {"order": "spins opposed in 2/3 of the V–V pairs at 2.82 Å, 2/3 at 4.28 Å and 2/3 at 6.19 Å", "energy_meV_per_magnetic_atom": -16.9}, {"order": "spins opposed in none of the V–V pairs at 2.82 Å, 2/3 at 4.28 Å and 2/3 at 6.19 Å (0.9 μB on V)", "energy_meV_per_magnetic_atom": -7.1}, {"order": "parallel spins (0.9 μB on V)", "energy_meV_per_magnetic_atom": 0}]}, "ground_state": {"method": "r²SCAN", "program": "dft", "energy_above_hull_meV_per_atom": 9}, "notes_on_the_results": {"notes": ["By their coarse meshes of k-points, the list's energies can be several meV off.", "The magnetic order is undecided, since the states that were compared may fill their orbitals differently. The values are for the one that ends lowest. Spins are opposed in 2/3 of the V–V pairs at 2.96 Å and in none at 4.21 Å. The spins form (100) layers 2.1 to 3.0 Å apart, two up and two down.", "This is the lowest state found from 15 collinear starts. The list's distances and energies, per V, are from rougher runs with fewer k-points, on the structure to which parallel spins first relaxed. With the two compared states relaxed and with the full k-points, this state lies 39 meV per V below parallel spins. The list leaves out further states, from −3.9 up.", "The starting structure's symmetry leaves electrons in a partly filled degenerate level, which this order's lower symmetry splits. Parallel spins weren't found with it split alike, so the difference between the two isn't a coupling of spins alone.", "In its magnetic order, a distortion strains the crystal by up to 1.0% and shifts atoms by up to 0.02 Å, which is averaged out in the structure that is given. Before that averaging, V has 3 S (2 at 2.29 and 1 at 2.35 Å).", "Calculated moments can open a gap as narrow as this crystal's in one that is really a metal, as r²SCAN's do in TaSe₂, though a real gap may also be wider."]}}